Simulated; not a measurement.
{"formula": "TiSe2", "space_group": "R-3m", "property": "band gap", "method": {"name": "HSE06, without phonons or spin–orbit coupling", "program": "dft", "known_error": "In our tests HSE06 closed several narrow gaps, of up to 0.3 eV, and an optical one of 0.75 eV. A zero can also be false where the real crystal has a lower symmetry."}, "notes": ["The calculation keeps the crystal's symmetry, so it could miss a gap that needs orbitals or charges to order, or atoms to pair."], "caution": "The crystal's structure or ground state is in some doubt; see the notes after the results.", "values": {"band_gap_eV": 0.0}, "measured": ["Measured on TiSe2 (1T, normal state (1x1x1), P-3m1): band gap 0.08 eV (300 K, ARPES)."], "structure": {"cell": {"a": 3.541, "c": 18.834}, "sites": [["Ti", "3a", 0, 0, 0], ["Se", "6c", 0, 0, 0.2524]], "relaxed_in": "r²SCAN+rVV10", "starting_structure": "a calculated one from the Alexandria database"}, "ground_state": {"method": "r²SCAN+rVV10", "program": "dft", "energy_above_hull_meV_per_atom": 11, "band_gap_eV": 0.0, "magnetic_order": "none"}, "notes_on_the_results": {"notes": ["The valence and conduction bands overlap, by at least 0.14 eV.", "The remaining notes are on the crystal's structure and ground state.", "The crystal's relaxation began in space group C2/m with 3 atoms in the primitive cell, and ended within 0.03 Å of the higher symmetry of space group R-3m.", "The crystal lies 11 meV per atom above another structure of this formula, in space group P-3m1."]}, "run_times": {"this_property": ["HSE06 single point, 2 runs (3 atoms, 256 k-points): 21 to 27 s each on 16 vCPUs (AMD EPYC)."]}}